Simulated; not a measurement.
{"formula": "FeSn2V3(PO4)6", "space_group": "P1", "property": "band gap", "method": {"name": "HSE06, without phonons or spin–orbit coupling, but for the values that name the coupling", "program": "dft", "known_error": "In our tests on 44 magnetic insulators of 3d metals, HSE06 missed the measured gap, mostly an edge of absorption, by 0.7 eV on average, and was usually too wide."}, "notes": ["Whether the gap is direct is judged in the zone of the magnetic cell, which is twice as large as the crystal's primitive cell and folds its bands.", "HSE06 can hold up moments and open a false gap in a compound that is really a metal, as many with one d electron or a mixed valence are.", "That is with the moments along c, and is only an estimate, since a magnet's band edges may be other states in the two methods.", "The remaining notes are on the crystal's structure and ground state.", "r²SCAN+U can choose the wrong magnetic order, or give one to a crystal that really has none.", "With a U, an order of the d orbitals can distort a crystal far more than it really does."], "caution": "The crystal's structure or ground state is in some doubt; see the notes after the results.", "structure": {"cell": {"a": 8.33, "b": 8.334, "c": 9.069, "alpha": 90.2, "beta": 117.15, "gamma": 119.87}, "sites": [["Fe", "1a", 0, 0, 0], ["Sn", "1a", 0.2653, 0.1308, 0.4091], ["Sn", "1a", 0.3366, 0.6699, 0.0248], ["V", "1a", 0.0205, 0.5119, 0.5404], ["V", "1a", 0.6141, 0.3041, 0.9201], ["V", "1a", 0.6256, 0.8187, 0.4313], ["P", "1a", 0.0986, 0.4122, 0.2281], ["P", "1a", 0.1069, 0.2003, 0.725], ["P", "1a", 0.528, 0.906, 0.729], ["P", "1a", 0.533, 0.1259, 0.2285], ["P", "1a", 0.811, 0.6877, 0.2231], ["P", "1a", 0.8127, 0.6199, 0.726], ["O", "1a", 0.0591, 0.1803, 0.8715], ["O", "1a", 0.0688, 0.2121, 0.2037], ["O", "1a", 0.1037, 0.4581, 0.3939], ["O", "1a", 0.1455, 0.3939, 0.6937], ["O", "1a", 0.2998, 0.7547, 0.6882], ["O", "1a", 0.3103, 0.2029, 0.779], ["O", "1a", 0.3211, 0.5682, 0.2525], ["O", "1a", 0.3345, 0.1282, 0.2005], ["O", "1a", 0.4835, 0.9217, 0.2423], ["O", "1a", 0.541, 0.9059, 0.568], ["O", "1a", 0.5573, 0.1484, 0.0734], ["O", "1a", 0.5786, 0.1089, 0.7939], ["O", "1a", 0.6619, 0.4582, 0.7693], ["O", "1a", 0.6619, 0.5105, 0.0639], ["O", "1a", 0.665, 0.7453, 0.2329], ["O", "1a", 0.6732, 0.652, 0.5667], ["O", "1a", 0.6908, 0.88, 0.8792], ["O", "1a", 0.7305, 0.2734, 0.4004], ["O", "1a", 0.922, 0.0349, 0.5541], ["O", "1a", 0.9288, 0.4168, 0.0673], ["O", "1a", 0.9298, 0.6578, 0.3933], ["O", "1a", 0.9313, 0.5513, 0.6797], ["O", "1a", 0.9851, 0.8598, 0.1987], ["O", "1a", 0.9942, 0.8028, 0.8824]], "relaxed_in": "r²SCAN+U (U = 2.5 eV on Fe and 1 eV on V)", "starting_structure": "a calculated one from the Materials Project"}, "values": {"band_gap_eV": 2.11, "gap_type": "indirect, but nearly direct", "least_direct_gap_eV": 2.13, "band_gap_with_spin_orbit_eV": 2.11, "sizes_of_the_largest_moments_within_atomic_spheres_μB": {"Fe": 4.01, "V": 1.5, "O": 0.11}}, "ground_state": {"method": "r²SCAN+U", "program": "dft", "energy_above_hull_meV_per_atom": 58, "band_gap_eV": 0.8, "band_gap_with_spin_orbit_eV": 0.8, "magnetic_order": "antiferromagnetic"}, "notes_on_the_results": {"notes": ["Spin–orbit coupling doesn't change the gap in r²SCAN+U on this structure, and so is taken not to change HSE06's.", "The remaining notes are on the crystal's structure and ground state.", "The crystal's relaxation began in space group R3 with 36 atoms in the primitive cell, and didn't keep that symmetry."]}, "run_times": {"this_property": ["HSE06 single point with band energies (72 atoms, 4 k-points, bands at 5 k-points, spin-polarised): 3.2 min on 32 vCPUs (AMD EPYC)."]}}